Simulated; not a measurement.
{"formula": "Ba2CuWO6", "space_group": "I4/mmm", "property": "dielectric response", "method": {"name": "r²SCAN finite displacements for the vibrations and the Born charges, by forces and Berry phases, and HSE06 perturbation theory for the electronic permittivity, at 0 K, in its magnetic order and averaged over that order's domains", "program": "dft", "known_error": "In our tests of this method on magnetic insulators in which HSE06 gave a value, most of them with a U, the electronic permittivity was typically 5% from the measured one (12 crystals, whose mean errors reached 10%), and the static one typically 7% (15, many measured at room temperature, whose mean errors reached 21%)."}, "notes": ["Perturbation theory here doesn't take r²SCAN with spin, so the electronic permittivity is HSE06's, on the same structure.", "The indices and the reflectance, at normal incidence, hold well below the gap and above the vibrations, and the polarisability is by Clausius and Mossotti's relation. A single permittivity is a mean over directions, and the single index and the reflectance follow from the mean electronic permittivity. The principal indices are listed lowest first, and the birefringence is their spread.", "Tensors have x along a and y in the plane of a and b, and a Born tensor is that of the atom at its site's listed position, with a row for each direction of the field. An element's sites are numbered in the structure's order.", "The listed frequencies are harmonic, at Γ and transverse, with each degenerate set given once. Stability away from Γ wasn't calculated.", "The values leave out spin–orbit coupling.", "The remaining notes are on the crystal's structure and ground state.", "A measured crystal that otherwise matches it is reported with a distortion to a lower symmetry, which the calculated one lacks.", "r²SCAN can choose the wrong magnetic order, or give one to a crystal that really has none."], "caution": "Some of these results are doubtful; see the notes after them.", "structure": {"cell": {"a": 5.539, "c": 8.792}, "sites": [["Ba", "4d", 0, 0.5, 0.25], ["Cu", "2a", 0, 0, 0], ["W", "2b", 0, 0, 0.5], ["O", "4e", 0, 0, 0.2824], ["O", "8h", 0.2535, 0.2535, 0]], "relaxed_in": "r²SCAN", "starting_structure": "a measured one from the Crystallography Open Database"}, "values": {"static_permittivity": 22.9, "electronic_permittivity": 4.56, "ionic_permittivity": 18.3, "refractive_index": 2.13, "principal_refractive_indices": [2.055, 2.173, 2.173], "birefringence": 0.118, "reflectance_below_the_gap": 0.131, "electronic_polarisability_Å3_per_formula_unit": 17.5, "static_permittivity_tensor": [[21.3, 0, 0], [0, 21.3, 0], [0, 0, 26.0]], "electronic_permittivity_tensor": [[4.72, 0, 0], [0, 4.72, 0], [0, 0, 4.22]], "born_charges_e": [{"site": "Ba", "mean": 2.82, "tensor": [[2.79, 0, 0], [0, 2.79, 0], [0, 0, 2.89]]}, {"site": "Cu", "mean": 2.68, "tensor": [[2.99, 0, 0], [0, 2.99, 0], [0, 0, 2.06]]}, {"site": "W", "mean": 7.68, "tensor": [[8.14, 0, 0], [0, 8.14, 0], [0, 0, 6.78]]}, {"site": "O1", "mean": -2.69, "tensor": [[-2.06, 0, 0], [0, -2.06, 0], [0, 0, -3.96]]}, {"site": "O2", "mean": -2.66, "tensor": [[-3.15, -1.52, 0], [-1.52, -3.15, 0], [0, 0, -1.68]]}], "infrared_active_frequencies_cm-1": [117, 124, 141, 236, 274, 291, 324, 565, 584], "permittivity_that_each_adds": [4.2, 1.72, 1.2, 3.2, 0.49, 4.45, 1.4, 0.47, 1.18], "other_optical_frequencies_cm-1": [87, 97, 100, 149, 250, 416, 438, 557, 584, 819], "highest_polar_longitudinal_frequency_cm-1": 746}, "measured": ["Measured on Ba2CuWO6 (I4/m): highest zone-centre phonon 836.5 cm⁻¹ (polycrystal, 295 K, Raman)."], "ground_state": {"method": "r²SCAN", "program": "dft", "energy_above_hull_meV_per_atom": 12, "magnetic_order": "antiferromagnetic"}, "notes_on_the_results": {"notes": ["Of the 18.3 that the ions add to the mean permittivity, 4.45 comes from the vibration at 291 cm⁻¹ (kinetic energy 76% O and 24% W), 4.20 from that at 117 cm⁻¹ (52% Ba, 25% W and 23% O) and 3.20 from that at 236 cm⁻¹ (49% O and 46% Cu). The polar vibrations' mean frequency, weighted by what each adds and taken over inverse squares, is 173 cm⁻¹.", "The lowest optical vibration's kinetic energy is 100% O, and the highest one's 100% O.", "Where the gap without exact exchange is narrow or closed, as it is here, HSE06's electronic permittivity can be far off.", "The structure's symmetry forbids piezoelectricity.", "For comparison, the crystal was relaxed again and calculated wholly in PBEsol, with a U of 7 eV on Cu and 6.2 eV on W. Its volume there is 1.7% smaller. Its gap on the k-mesh is then 1.65 eV. That gives a mean electronic permittivity of 5.59 and a static one of 26.7, with the lowest vibration at 55 cm⁻¹. That relaxation, and any run in PBEsol with phonons or Berry phases, count in this record's times, but not in its values.", "The remaining notes are on the crystal's structure and ground state.", "The crystal's relaxation began in space group I4/m with 10 atoms in the primitive cell, and ended within 0.03 Å of the higher symmetry of space group I4/mmm.", "Without a U, the gap in r²SCAN of a compound with moments on an open d shell can be several times too narrow."]}, "run_times": {"this_property": ["r²SCAN finite-difference Γ-point phonons with their ground state (20 atoms, 108 k-points, spin-polarised): 54 min on 16 vCPUs (AMD EPYC).", "r²SCAN single point with Berry-phase polarisation, 31 runs (20 atoms, 196 k-points, spin-polarised): 3.4 to 5.7 min each on 16 vCPUs, summing to 2.1 h.", "HSE06 single point (20 atoms, 32 k-points, spin-polarised): 66 s on 16 vCPUs (AMD EPYC).", "HSE06 DFPT permittivity and Born charges with their ground state (20 atoms, 32 k-points, spin-polarised): 17 min on 32 vCPUs (AMD EPYC).", "PBEsol+U single point, 4 runs (20 atoms, spin-polarised): from 18 s (24 k-points, light settings) to 50 s (32 k-points) on 4 vCPUs (AMD EPYC), summing to 1.9 min.", "PBEsol+U search for the lowest filling of the orbitals, 2 runs (20 atoms, 12 k-points, spin-polarised, light settings): 10 to 31 s each on 4 vCPUs (AMD EPYC).", "PBEsol+U relaxation, 2 runs (20 atoms, spin-polarised): 23 s (32 k-points, 7 steps) and 29 s (168 k-points, 2 steps) on 16 vCPUs (AMD EPYC).", "PBEsol+U single point with band energies, 3 runs (20 atoms, 168 k-points, spin-polarised): from 21 s (bands at 22 k-points) to 42 s (bands at 145 k-points) on 16 vCPUs (AMD EPYC), summing to 92 s.", "PBEsol+U DFPT Γ-point phonons, permittivity and Born charges with their ground state (20 atoms, 75 k-points, 144-point k-mesh for the field's response in a reduced basis, spin-polarised): 45 min on 16 vCPUs (AMD EPYC).", "Together these used 69 vCPU-hours."]}}